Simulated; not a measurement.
{"formula": "Ag5F", "space_group": "Cm", "property": "optical response and colour of a metal", "method": {"name": "r²SCAN", "program": "dft", "known_error": "In our tests on 21 metals, its reflectance near 633 nm missed the measured one by 4 percentage points in the median, but by 19 to 28 in copper, TiN and AuAl₂, and in an earlier test by 38 in VN."}, "notes": ["The spectrum is that of independent particles, without local fields or spin–orbit coupling. The free electrons' damping isn't calculated, but taken as 0.1 eV. The transitions between bands are smeared by 0.1 eV, and their lifetimes, which would smooth peaks and dips, are left out.", "A reflectance is a flat surface's at normal incidence, and the colour is that of its mirror reflection in daylight. They and ε are means over polarisations. The film is free-standing and has that mean ε, and the sunlight is AM1.5G. The sphere is far smaller than the wavelength, and a value for a range is a mean over photon energy.", "r²SCAN puts the filled d bands of Ag too high, so any transitions from them begin too low, in a true metal by some tenths of an eV.", "The lowest plasmon is taken as the first energy at which ε₁ rises through zero with an ε₂ under 2, or under 5 if that zero is sharp. The strongest peak of energy loss can lie far higher."], "structure": {"cell": {"a": 14.237, "b": 2.894, "c": 4.893, "beta": 102.2}, "sites": [["Ag", "2a", 0, 0, 0], ["Ag", "2a", 0.1177, 0, 0.5809], ["Ag", "2a", 0.3203, 0, 0.8953], ["Ag", "2a", 0.4409, 0, 0.4469], ["Ag", "2a", 0.6754, 0, 0.1017], ["F", "2a", 0.803, 0, 0.4805]], "relaxed_in": "r²SCAN", "starting_structure": "a calculated one from the Alexandria database"}, "values": {"unscreened_plasma_energy_of_free_electrons_eV": 5.68, "least_unscreened_plasma_energy_over_polarisations_eV": 4.46, "polarisation_of_plasmon_and_onset": "in the direction in which the crystal conducts best", "lowest_plasmon_eV": 2.93, "interband_onset_eV": 0.38, "width_of_clear_window_above_plasmon_eV": 0.0, "reflectance_percent": {"450 nm": 45, "550 nm": 56, "633 nm": 70, "650 nm": 71}, "permittivity_at_633_nm": {"ε1": -7.4, "ε2": 5.7}, "interband_ε2": {"0.5 eV": 25, "0.75 eV": 39, "1 eV": 21, "1.25 eV": 12, "1.5 eV": 9.1, "2 eV": 5.0, "3 eV": 4.2, "5 eV": 3.7}, "plasmonic_quality_−ε1/ε2_at_633_nm": 1.3, "colour_CIELAB": {"L*": 82, "a*": 3, "b*": 14, "C*": 14}, "sunlight_absorbed_by_an_opaque_piece_percent": 32, "daylight_through_a_10_nm_film_percent": 58, "width_of_hyperbolic_range_eV": 0.0, "absorption_of_a_small_sphere_in_water_um2_per_um3": {"400 to 700 nm": 44, "700 to 1350 nm": 5.3}, "mean_interband_ε2_from_800_to_2500_nm": 22}, "ground_state": {"method": "r²SCAN", "program": "dft", "energy_above_hull_meV_per_atom": 91, "magnetic_order": "none"}, "notes_on_the_results": {"notes": ["The free electrons' plasma energy is 5.68 eV (7.2 along b, 5.0 along c and 4.5 perpendicular to the bc plane). The plasmon is given for light polarised in the direction in which the crystal conducts best. With the transitions between bands, the lowest plasmon lies at 2.93 eV, where that polarisation's ε₁ rises through zero and ε₂, with the free electrons' part, is 1.9.", "Up to 8 eV, the mean ε₂ of the transitions between bands has local peaks of 40 at 0.7 eV and 5.2 at 3.7 eV. For light polarised in the direction in which the crystal conducts best, the ε₂ of the transitions between bands first reaches 1 at 0.38 eV. It is over 1 at the plasmon, so no clear window, in which it would stay under 1, opens there.", "At 633 nm, by axis, ε is −11 + 1.7i along b, −6.7 + 7.5i at 25° from c and −4.7 + 7.9i at 37° from a. Depending on the polarisation, the reflectance runs from 57 to 92%, a contrast of 35 points.", "Between 0.5 and 5 eV, a small sphere of it in water absorbs with its most prominent peak at 2.52 eV, where its cross-section for each volume is 108 μm² per μm³ and ε is −3.5 + 1.0i for the polarisation that absorbs most. The sphere's plasmon needs ε₁ near −3.5 and a small ε₂.", "From 3.66 eV to 5.05 eV, ε₁ is negative for one polarisation and positive for another, and that is the widest of several such stretches. But to count as hyperbolic it has to be larger in size than ε₂ in both, and no such range is 0.05 eV wide. Within that stretch it comes nearest at 4.07 eV, where ε is −0.42 + 5.5i nearly perpendicular to the bc plane and 0.33 + 4.3i along b."]}, "run_times": {"this_property": ["r²SCAN single point with independent-particle optics (6 atoms, 630 k-points, 315-point k-mesh for the optics, 83 bands, k·p interpolation between the k-points): 2.5 min on 4 vCPUs (Intel Xeon)."]}}